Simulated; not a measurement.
{"formula": "NaCuPO4", "space_group": "P2_1/c", "property": "magnetic ground state among collinear orders", "method": {"name": "r²SCAN+U (U = 3 eV on Cu)", "program": "dft", "known_error": "It can choose the wrong order, or give one to a crystal that really has none, and on three antiferromagnets of divalent Cu in our tests, r²SCAN with a U made the strongest coupling 1.3 to 1.9 times the measured one. Its competing phases and elements may have used any of our builds. Put on one zero, their energies agreed within 0.13 meV per atom in nine of ten, but about one magnetic run in fifty ended in another state."}, "notes": ["The moments are spins alone, and a site's is that within a sphere whose radius is about 0.4 of its atom's shortest bond.", "A label such as Cu1 counts that element's sites, in the structure's order.", "In our tests on ten oxides and oxychlorides of divalent Cu, the gap in r²SCAN with a U missed measured ones by 0.4 eV on average, and was from 1.0 too narrow to 0.4 too wide."], "caution": "Some of these results are doubtful; see the notes after them.", "values": {"magnetic_order": "antiferromagnetic", "kind_of_order_is_decided_in_this_method": true, "net_moment_μB_per_formula_unit": 0.0, "site_moments_μB": {"Cu1": [0.77, -0.77], "Cu2": [0.73, -0.73], "O1": [0.04, -0.04], "O2": [0.04, -0.04], "O3": [0.06, -0.06], "O4": [0.04, -0.04]}, "list_of_orders": [{"order": "the ground state's order (spins opposed in all of the Cu1–Cu2 pairs at 3.47 Å, none of the Cu1–Cu1 pairs at 5.01 Å and none of the Cu1–Cu2 pairs at 5.09 Å)", "energy_meV_per_magnetic_atom": -6.0}, {"order": "spins opposed in none of the Cu1–Cu2 pairs at 3.47 Å, all of the Cu1–Cu1 pairs at 5.01 Å and half of the Cu1–Cu2 pairs at 5.09 Å", "energy_meV_per_magnetic_atom": -5.5}, {"order": "spins opposed in all of the Cu1–Cu2 pairs at 3.47 Å, none of the Cu1–Cu1 pairs at 5.01 Å and half of the Cu1–Cu2 pairs at 5.09 Å", "energy_meV_per_magnetic_atom": -5.4}, {"order": "parallel spins", "energy_meV_per_magnetic_atom": 0}]}, "structure": {"cell": {"a": 5.009, "b": 8.866, "c": 8.001, "beta": 120.66}, "sites": [["Na", "4e", 0.1561, 0.1432, 0.6983], ["Cu", "2a", 0, 0, 0], ["Cu", "2d", 0.5, 0, 0.5], ["P", "4e", 0.3453, 0.6766, 0.2994], ["O", "4e", 0.0711, 0.6241, 0.3204], ["O", "4e", 0.2891, 0.6071, 0.1071], ["O", "4e", 0.34, 0.648, 0.7824], ["O", "4e", 0.3344, 0.1343, 0.0305]], "relaxed_in": "r²SCAN+U (U = 3 eV on Cu)", "starting_structure": "a measured one from the Crystallography Open Database"}, "ground_state": {"method": "r²SCAN+U", "program": "dft", "energy_above_hull_meV_per_atom": 0}, "notes_on_the_results": {"notes": ["By their coarse meshes of k-points, the list's energies can be several meV off.", "Spins are opposed in all of the Cu1–Cu2 pairs at 3.47 Å and in none of the Cu1–Cu1 pairs at 5.01 Å. The spins form alternating (001) layers, 3.4 Å apart.", "This is the lowest state found from 20 collinear starts. The list's distances and energies, per Cu, are from rougher runs with fewer k-points, on the structure relaxed from parallel spins. With the full k-points, and relaxed only where that promised a gain, this state lies 6.0 meV per Cu below parallel spins. Relaxing this order promised next to no gain, so its structure is the one to which the parallel start relaxed. The list leaves out further states, from −4.7 up.", "The electrons with a U may settle in several states, and this is the lowest that a search found in this cell."]}}